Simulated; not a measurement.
{"formula": "NbNi9Cu2", "space_group": "P4/mmm", "property": "relaxed structure and formation energy", "method": {"name": "r²SCAN", "program": "dft", "known_error": "On magnetic metals in our tests, it missed measured formation enthalpies by 0.08 eV per atom and volumes by 2% on average. Its competing phases and elements may have used any of our builds. Put on one zero, their energies agreed within 0.13 meV per atom in nine of ten, but about one magnetic run in fifty ended in another state."}, "notes": ["A learned potential took the relaxation's first steps, and DFT finished it. No distortion of lower symmetry was looked for, except any that an order of spins or orbitals brings, so the crystal may be unstable against one.", "The hull is built from a list of measured and predicted phases of these elements, in the same method. Most of those were relaxed by a learned potential and then loosely by DFT, which in a few left the potential's cell as it was.", "In our tests the cohesive energies of 22 transition metals missed by 0.4 eV per atom on average, and a compound carries its elements' errors in proportion.", "The states at the Fermi level are averaged over about 0.1 eV.", "A label such as Ni1 counts that element's sites, in the structure's order.", "The formation energy is relative to bcc Nb, ferromagnetic fcc Ni and fcc Cu.", "Our list of phases has no other structure of this formula, so none was compared.", "r²SCAN can give a metal moments that are too large, or that the real one lacks, and can choose the wrong order."], "caution": "Some of these results are doubtful; see the notes after them.", "values": {"formation_energy_eV_per_atom": -0.054, "energy_above_hull_meV_per_atom": 40, "cohesive_energy_eV_per_atom": 4.73, "band_gap_eV": 0.0, "states_at_fermi_level_per_eV_per_atom": 0.73, "unenhanced_sommerfeld_coefficient_mJ_per_K2_per_mol_of_atoms": 1.72, "density_g_per_cm3": 9.28, "volume_Å3_per_atom": 11.16, "magnetic_order": "ferromagnetic", "kind_of_order_is_decided_in_this_method": false, "net_moment_μB_per_formula_unit": 3.32, "dimensions_of_bonding": 3, "is_polar": false, "nearest_neighbours_Å": {"Ni–Cu": 2.46, "Ni–Ni": 2.47, "Nb–Ni": 2.52}, "neighbours": {"Nb": "12 Ni (4 at 2.52 and 8 at 2.55 Å) [cuboctahedron]", "Ni1": "4 Nb at 2.52 Å and 8 Ni at 2.55 Å [cuboctahedron]", "Ni2": "4 Cu at 2.46 Å and 8 Ni (4 at 2.47 and 4 at 2.52 Å) [cuboctahedron]", "Ni3": "8 Ni (4 at 2.47 and 4 at 2.48 Å) and 4 Cu at 2.52 Å [cuboctahedron]", "Ni4": "8 Ni (2 at 2.48, 4 at 2.52 and 2 at 2.55 Å), 2 Cu at 2.49 Å and 2 Nb at 2.55 Å [cuboctahedron]", "Cu": "12 Ni (4 at 2.46, 4 at 2.49 and 4 at 2.52 Å) [cuboctahedron]"}, "shortest_distances_of_other_pairs_Å": {"Cu–Cu": 3.38, "Nb–Cu": 3.57, "Nb–Nb": 3.57}, "lowest_mixture_of_other_formulas": [{"formula": "Ni", "share_of_atoms": 0.5}, {"formula": "NbNi3", "space_group": "Pmmn", "share_of_atoms": 0.333, "formation_energy_eV_per_atom": -0.281, "structure_is_from": "the Materials Project"}, {"formula": "Cu", "share_of_atoms": 0.167}], "energy_above_that_mixture_meV_per_atom": 40}, "structure": {"cell": {"a": 3.569, "c": 10.515}, "sites": [["Nb", "1a", 0, 0, 0], ["Ni", "1c", 0.5, 0.5, 0], ["Ni", "2e", 0, 0.5, 0.5], ["Ni", "2h", 0.5, 0.5, 0.3371], ["Ni", "4i", 0, 0.5, 0.1738], ["Cu", "2g", 0, 0, 0.3391]], "relaxed_in": "r²SCAN", "before_relaxation": {"source": "a calculated one from the Alexandria database", "space_group": "P4/mmm", "cell": {"a": 3.609, "c": 10.669}, "sites": [["Nb", "1a", 0, 0, 0], ["Ni", "1c", 0.5, 0.5, 0], ["Ni", "2e", 0, 0.5, 0.5], ["Ni", "2h", 0.5, 0.5, 0.337], ["Ni", "4i", 0, 0.5, 0.173], ["Cu", "2g", 0, 0, 0.3388]]}}, "notes_on_the_results": {"notes": ["The magnetic order is undecided, since the lowest states are too close to rank with confidence."]}, "run_times": {"relaxation_and_ground_state": ["The learned potential PET-OMat, first guess at the structure, which DFT may not use (12 atoms): 9 s on 4 vCPUs (AMD EPYC).", "r²SCAN single point, 7 runs (12 atoms): from 12 s (256 k-points, light settings) to 64 s (256 k-points, spin-polarised, light settings) on 4 vCPUs (Intel Xeon), summing to 3.9 min.", "r²SCAN single point, 9 runs (spin-polarised): from 9 s (12 atoms, 726 k-points) to 2.5 min (24 atoms, 128 k-points, light settings) on 16 vCPUs, summing to 7.5 min.", "r²SCAN relaxation, 2 runs (spin-polarised, 5 steps): 32 s (12 atoms, 288 k-points) and 56 s (24 atoms, 392 k-points) on 16 vCPUs.", "r²SCAN single point, 3 runs (24 atoms, 128 k-points, spin-polarised, light settings): 47 s to 1.9 min each on 16 vCPUs, summing to 3.5 min.", "r²SCAN single point with band energies (12 atoms, 784 k-points, bands at 164 k-points, spin-polarised): 32 s on 16 vCPUs (Intel Xeon).", "Together these used 3.7 vCPU-hours."]}}